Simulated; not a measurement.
{"formula": "Hf2Pt3", "space_group": "I4/mmm", "property": "surface energy and work function", "of": {"face": "(0 0 1)", "termination": "Pt, with Hf at 1.23 Å beneath it as cut"}, "method": {"name": "r²SCAN on a slab", "program": "dft", "known_error": "In our r²SCAN tests, work functions were 0.2 eV too low on average and up to 0.7 (37 faces of 16 crystals), and five elements' mean surface energies within 21% of measurement; compounds' are untested."}, "notes": ["The surface stress is rough: in our test on one face of a metal, it went from 0.8 to 1.9 N/m with the mesh and the thickness.", "The cut breaks 33.4 Pt–Pt (2.94 Å) and 16.7 Hf–Pt (2.86 Å) bonds per nm², for the two new faces together.", "The slab is bare and stoichiometric. A learned potential (PET-OMat) chose its cut and starting positions, from which r²SCAN relaxed it. A reconstruction may have been missed, and no other thickness was tried.", "The values leave out spin–orbit coupling."], "values": {"surface_energy_J_per_m2": 2.15, "work_function_eV": 5.12, "tensile_surface_stress_averaged_over_directions_N_per_m": 4.4, "outer_atoms_move_out_from_slab_middle_A": {"Pt": 0.01}}, "structure": {"cell": {"a": 3.463, "c": 14.693}, "sites": [["Hf", "4e", 0, 0, 0.3891], ["Pt", "2a", 0, 0, 0], ["Pt", "4e", 0, 0, 0.1945]], "relaxed_in": "r²SCAN", "starting_structure": "a calculated one from the Materials Project", "slab": {"atoms": 10, "thickness_A": 14.7, "surface_cell": {"a": 3.46, "b": 3.46, "gamma": 90.0}}}, "ground_state": {"method": "r²SCAN", "program": "dft", "energy_above_hull_meV_per_atom": 15, "magnetic_order": "none"}, "notes_on_the_results": {"notes": ["Another cut of this face gives 1.98 J/m²."]}, "run_times": {"this_property": ["The learned potential PET-OMat, first guess at the structure, which DFT may not use (5 atoms): 11 s on 4 vCPUs (AMD EPYC).", "The learned potential PET-OMat, screening and relaxations of candidate slabs, 3 runs (at most 112 atoms): from 27 s (1 face) to 3.0 min (14 faces) on 16 vCPUs, summing to 4.4 min.", "r²SCAN relaxation in a fixed cell (30 atoms, 64 k-points, cell with vacuum, 5 steps): 5.1 min on 4 vCPUs (Intel Xeon Platinum 8375C).", "r²SCAN single point, 3 runs: from 47 s (5 atoms, 2,268 k-points) to 5.8 min (30 atoms, 84 k-points, cell with vacuum) on 4 vCPUs, summing to 7.9 min.", "r²SCAN relaxation in a fixed cell, 4 runs (cell with vacuum): from 10 s (10 atoms, 121 k-points, 4 steps) to 2.8 min (50 atoms, 30 k-points, 6 steps) on 16 vCPUs (AMD EPYC), summing to 5.3 min.", "r²SCAN single point, 2 runs: 33 s (10 atoms, 256 k-points, cell with vacuum) and 73 s (5 atoms, 2,240 k-points) on 4 vCPUs (AMD EPYC).", "r²SCAN single point, 5 runs: from 32 s (20 atoms, 128 k-points, cell with vacuum) to 2.5 min (50 atoms, 56 k-points, cell with vacuum) on 16 vCPUs (AMD EPYC), summing to 6.4 min.", "Together these used 5.3 vCPU-hours.", "These runs were for 5 cuts of its faces together."]}}